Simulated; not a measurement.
{"formula": "Mg6Pd2Bi", "space_group": "Immm", "property": "plasma frequency and Fermi velocity", "method": {"name": "r²SCAN", "program": "The DFT code and BoltzTraP2 26.3.1", "known_error": "In our tests on 28 metals, its plasma frequencies missed the measured ones by 13% in the median and were mostly too high, most of all in the magnets Fe and FeSn, at 1.7 and 2.6 times the measured."}, "notes": ["BoltzTraP2 interpolated the bands from 4913 irreducible k-points. The sums over the Fermi surface are at 300 K, without spin–orbit coupling. The plasma frequency is Drude's, unscreened. All electrons are taken to have one mean free path λ, which isn't calculated. Correlations that make electrons heavier are left out."], "structure": {"cell": {"a": 8.879, "b": 8.898, "c": 9.694}, "sites": [["Mg", "8l", 0, 0.1926, 0.1611], ["Mg", "8m", 0.2768, 0, 0.2491], ["Mg", "8n", 0.3196, 0.2926, 0], ["Pd", "4e", 0.1648, 0, 0], ["Pd", "4i", 0, 0, 0.3614], ["Bi", "2b", 0, 0.5, 0.5], ["Bi", "2d", 0.5, 0, 0.5]], "relaxed_in": "r²SCAN", "starting_structure": "a calculated one from the Alexandria database"}, "values": {"plasma_frequency_eV": 3.93, "rms_fermi_velocity_1e5_m_per_s": 6.3, "resistivity_times_mean_free_path_1e-16_ohm_m2": 21.6, "lowest_plasma_frequency_eV": 3.67, "highest_plasma_frequency_eV": 4.33, "resistivity_times_mean_free_path_along_best_axis_1e-16_ohm_m2": 18.5, "resistivity_times_mean_free_path_along_worst_axis_1e-16_ohm_m2": 24.2}, "ground_state": {"method": "r²SCAN", "program": "dft", "energy_above_hull_meV_per_atom": 90, "magnetic_order": "none"}, "notes_on_the_results": {"notes": ["The plasma frequency is 4.33 eV along c, 3.76 along b and 3.67 along a, with a root mean square of 3.93. On their own k-mesh, these sums have 0.32 states per eV and atom at the Fermi level.", "The resistivity times λ is 18.5 × 10⁻¹⁶ Ω m² along c, 22.9 along b and 24.2 along a, with a harmonic mean of 21.6."]}, "run_times": {"this_property": ["r²SCAN single point with band energies, 16 runs (18 atoms, 5×5×5 k-mesh): from 17 s (bands at 320 k-points) to 2.2 min (bands at 983 k-points) on 16 vCPUs, summing to 16 min.", "BoltzTraP2, band interpolation and Boltzmann transport, 5 runs (18 atoms, 7 bands): from 3 s (38 irreducible k-points) to 17 s (1,728 irreducible k-points) on 4 vCPUs (AMD EPYC), summing to 36 s.", "BoltzTraP2, band interpolation and Boltzmann transport (18 atoms, 7 bands, 4,913 irreducible k-points): 64 s on 32 vCPUs (AMD EPYC).", "Together these used 4.8 vCPU-hours."]}}